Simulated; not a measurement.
{"formula": "Ba2Zn2SbAsF2", "space_group": "P4mm", "property": "band gap", "method": {"name": "HSE06, without phonons or spin–orbit coupling, but for the values that name the coupling", "program": "dft", "known_error": "In our tests on 27 semiconductors to which it gave under 1 eV, HSE06 missed the measured gap by 0.2 eV on average."}, "notes": ["The change that spin–orbit coupling makes to the gap is from HSE06 made self-consistent with it.", "In our tests on 16 gaps under 4 eV, HSE06 with the coupling was 0.2 eV narrower than measured on average, and it can be 1 eV narrower in an ionic crystal."], "values": {"band_gap_eV": 0.52, "gap_type": "direct", "valence_top_at": "Γ", "conduction_bottom_at": "Γ", "least_direct_gap_eV": 0.52, "band_gap_with_spin_orbit_eV": 0.33, "least_direct_gap_with_spin_orbit_eV": 0.33}, "structure": {"cell": {"a": 4.335, "c": 9.716}, "sites": [["Ba", "1a", 0, 0, 0], ["Ba", "1b", 0.5, 0.5, 0.3121], ["Zn", "2c", 0.5, 0, 0.6757], ["Sb", "1a", 0, 0, 0.507], ["As", "1b", 0.5, 0.5, 0.8268], ["F", "2c", 0.5, 0, 0.1579]], "relaxed_in": "r²SCAN", "starting_structure": "a calculated one from the Open Quantum Materials Database"}, "ground_state": {"method": "r²SCAN", "program": "dft", "energy_above_hull_meV_per_atom": 10, "band_gap_eV": 0.13, "band_gap_with_spin_orbit_eV": 0.0, "magnetic_order": "none"}, "run_times": {"this_property": ["HSE06 single point (8 atoms, 72 k-points): 23 s on 16 vCPUs (AMD EPYC).", "HSE06 single point with band energies, 3 runs (8 atoms, 72 k-points): from 29 s (bands at 3 k-points) to 32 s (bands at 6 k-points) on 16 vCPUs (AMD EPYC), summing to 92 s.", "HSE06 single point with band energies, 2 runs (8 atoms, 72 k-points): 20 s (bands at 3 k-points) and 28 s (bands at 6 k-points) on 16 vCPUs (AMD EPYC).", "HSE06+SOC single point (8 atoms, 72 k-points): 1.7 min on 16 vCPUs (AMD EPYC).", "HSE06+SOC single point with band energies, 3 runs (8 atoms, 72 k-points): from 3.0 min (bands at 3 k-points) to 3.1 min (bands at 4 k-points) on 16 vCPUs (AMD EPYC), summing to 9.2 min.", "Together these used 3.6 vCPU-hours."]}}